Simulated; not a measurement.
{"formula": "MgZrIrIn", "space_group": "F-43m", "property": "point defect", "of": {"defect": "Mg vacancy"}, "method": {"name": "HSE06 supercell at one k-point, with the atoms held where r²SCAN left them after a search in PBEsol, and corrected for its size", "program": "VASP 6.6.1, with our DFT code for the band gap and the permittivities, and pydefect 0.10.1 for the correction"}, "notes": ["Charges from +2 to −2 were calculated, in a supercell of 52 atoms whose images lie 10.4 Å apart. There, at one mean-value k-point, away from Γ, VASP relaxed eight defect structures with PBEsol, and then, with r²SCAN, the best at each charge that the defect held. A relaxation stops, often at its first step in the second functional, once it is predicted to gain under 4 meV more in the first or 8 meV in the second, and that gain is counted. One that runs out of steps may have up to 50 meV left. The size correction (after Kumagai and Oba) uses a static permittivity of 36.", "The remaining notes are on the crystal's structure and ground state.", "In an intermetallic compound, boride, carbide or silicide of a transition metal, the gap in r²SCAN can be too wide as well as too narrow."], "caution": "Some of these results are doubtful; see the notes after them.", "values": {"host_band_gap_eV": 1.1, "stable_charges": null, "transition_levels": [{"charges": "0/-1", "above_valence_band_eV": null, "below_conduction_band_eV": null}, {"charges": "-1/-2", "above_valence_band_eV": null, "below_conduction_band_eV": null}]}, "structure": {"cell": {"a": 6.596}, "sites": [["Mg", "4a", 0, 0, 0], ["Zr", "4c", 0.25, 0.25, 0.25], ["Ir", "4b", 0.5, 0.5, 0.5], ["In", "4d", 0.75, 0.75, 0.75]], "relaxed_in": "r²SCAN", "starting_structure": "a calculated one from the Open Quantum Materials Database"}, "ground_state": {"method": "r²SCAN", "program": "our DFT code", "energy_above_hull_meV_per_atom": 28, "magnetic_order": "none"}, "notes_on_the_results": {"notes": ["VASP then ran HSE06 on one of the defect's structures and on the perfect cell, with the atoms held. Those are the states that were stable in r²SCAN or might become so, and the hybrid hasn't tested any other charge. The valence-band top is the perfect cell's highest level, moved by r²SCAN's step from its k-point to the true top, and the gap of 1.1 eV is HSE06's by our DFT code. These values leave out spin–orbit coupling, which narrows the ground state's gap by 0.02 eV.", "As the Fermi level rises through the gap, the defect's charge seems to go from 0 to −1, then −2. (0/−1) isn't settled: at a charge of 0, a further hole may well be held like the one before it, but this method can't show by how much. (−1/−2) isn't settled: at a charge of −1, its hole might trap itself in so polar a crystal, and no distortion that would trap it was calculated. It isn't known whether the defect can turn positive.", "Counting from the valence-band top, the study from r²SCAN's energies, in the same gap, has (0/−1) not settled; (−1/−2) not settled. Not all of that study's levels are settled.", "At a charge of −2, its 4 nearest Zr (at first 2.86 Å away) move about 0.2 Å inwards, its 4 nearest In (at first 2.86 Å away) move about 0.1 Å inwards, and its 6 nearest Ir (at first 3.30 Å away) move about 0.05 Å outwards."], "on_the_method": {"known_error": "This sort of defect wasn't checked systematically, but donors' levels deeper than 0.1 eV were 0.3 eV from measured ones on average, and anion vacancies' 0.5 eV."}}, "run_times": {"this_property": ["Our DFT code, r²SCAN single point (4 atoms, 5×5×5 k-mesh): 4 s on 4 vCPUs (AMD EPYC).", "Our DFT code, HSE06 single point with band energies (4 atoms, 6×6×6 k-mesh, bands at 2 k-points): 23 s on 16 vCPUs (AMD EPYC).", "Our DFT code, r²SCAN single point with band energies (4 atoms, 7×7×7 k-mesh, bands at 4 k-points): 3 s on 4 vCPUs (AMD EPYC).", "Our DFT code, r²SCAN DFPT Γ-point phonons, permittivity and Born charges with their ground state (4 atoms, 6×6×6 k-mesh, further k-points of its own for the field's response): 15 s on 4 vCPUs (AMD EPYC).", "pydefect, finite-size charge corrections, 8 runs: 2 to 3 s each on 4 vCPUs (AMD EPYC), summing to 19 s.", "Its runs, timed or not, include those on the perfect crystal, and the semilocal search for the defect's structures."]}}